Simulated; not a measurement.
{"formula": "BaPtZn3", "space_group": "Pm-3m", "property": "relaxed structure and formation energy", "method": {"name": "r²SCAN", "program": "dft", "known_error": "On alloys and other crystals with few anions or none in our tests, it missed measured formation enthalpies by 0.05 eV per atom and volumes by 1.5% on average. Its competing phases and elements may have used any of our builds. Put on one zero, their energies agreed within 0.13 meV per atom in nine of ten, but about one magnetic run in fifty ended in another state."}, "notes": ["A learned potential took the relaxation's first steps, and DFT finished it. No distortion of lower symmetry was looked for, except any that an order of spins or orbitals brings, so the crystal may be unstable against one.", "The values with spin–orbit coupling rest on a further run, with no atom moved. All the others leave it out.", "The hull is built from a list of measured and predicted phases of these elements, in the same method. Most of those were relaxed by a learned potential and then loosely by DFT, which in a few left the potential's cell as it was.", "In our tests the cohesive energies of 22 transition metals missed by 0.4 eV per atom on average, and a compound carries its elements' errors in proportion.", "The states at the Fermi level are averaged over about 0.1 eV.", "The formation energy is relative to bcc Ba, fcc Pt and hcp Zn."], "values": {"formation_energy_eV_per_atom": -0.509, "energy_above_hull_meV_per_atom": 9, "cohesive_energy_eV_per_atom": 2.94, "band_gap_eV": 0.0, "states_at_fermi_level_per_eV_per_atom": 0.39, "unenhanced_sommerfeld_coefficient_mJ_per_K2_per_mol_of_atoms": 0.93, "density_g_per_cm3": 7.52, "volume_Å3_per_atom": 23.35, "magnetic_order": "none", "formation_energy_with_spin_orbit_eV_per_atom": -0.505, "band_gap_with_spin_orbit_eV": 0.0, "states_at_fermi_level_with_spin_orbit_per_eV_per_atom": 0.37, "dimensions_of_bonding": 3, "is_polar": false, "nearest_neighbours_Å": {"Pt–Zn": 2.44, "Ba–Zn": 3.46}, "neighbours": {"Ba": "12 Zn at 3.46 Å [cuboctahedron]", "Pt": "6 Zn at 2.44 Å [octahedron]", "Zn": "2 Pt at 2.44 Å (180° apart), 4 Ba at 3.46 Å and 8 Zn at 3.46 Å"}, "lowest_mixture_of_other_formulas": [{"formula": "BaPtZn2", "space_group": "Cmcm", "share_of_atoms": 0.64, "formation_energy_eV_per_atom": -0.602, "structure_is_by_analogy": true}, {"formula": "BaPt2Zn9", "space_group": "I4_1/amd", "share_of_atoms": 0.24, "formation_energy_eV_per_atom": -0.422, "structure_is_from": "Alexandria"}, {"formula": "BaZn5", "space_group": "Cmcm", "share_of_atoms": 0.12, "formation_energy_eV_per_atom": -0.26, "structure_is_from": "the Materials Project"}], "energy_above_that_mixture_meV_per_atom": 9}, "structure": {"cell": {"a": 4.888}, "sites": [["Ba", "1a", 0, 0, 0], ["Pt", "1b", 0.5, 0.5, 0.5], ["Zn", "3c", 0, 0.5, 0.5]], "relaxed_in": "r²SCAN", "before_relaxation": {"source": "a calculated one from the Open Quantum Materials Database", "space_group": "Pm-3m", "cell": {"a": 4.937}, "sites": [["Ba", "1a", 0, 0, 0], ["Pt", "1b", 0.5, 0.5, 0.5], ["Zn", "3c", 0, 0.5, 0.5]]}}, "notes_on_the_results": {"notes": ["Another structure of this formula, one from OQMD in space group Imma, lies 9 meV per atom below the crystal. That structure has a formation energy of −0.517 eV per atom and 22.4 Å³ per atom, and is listed with 10 atoms in its primitive cell. On its own mesh of k-points, that structure's gap is zero in r²SCAN.", "No lower state came from starting with parallel spins."]}, "run_times": {"relaxation_and_ground_state": ["The learned potential PET-MAD, first guess at the structure, which DFT may not use (5 atoms): 10 s on 4 vCPUs (Intel Xeon).", "r²SCAN single point, 5 runs (5 atoms): from 4 s (7×7×7 k-mesh, light settings) to 7 s (686 k-points) on 4 vCPUs (Intel Xeon), summing to 26 s.", "r²SCAN relaxation (5 atoms, 500 k-points, 4 steps): 9 s on 4 vCPUs (Intel Xeon).", "r²SCAN single point with band energies (5 atoms, 500 k-points, bands at 85 k-points): 10 s on 4 vCPUs (Intel Xeon).", "r²SCAN single point with density of states (5 atoms, 256 k-points, 2,048-point k-mesh for the density of states): 8 s on 4 vCPUs (Intel Xeon).", "r²SCAN+SOC single point with density of states (5 atoms, 256 k-points, 2,048-point k-mesh for the density of states): 13 s on 16 vCPUs (Intel Xeon).", "Together these used 7.7 vCPU-minutes."]}}